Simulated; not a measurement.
{"formula": "NbCr4Al", "space_group": "F-43m", "property": "relaxed structure and formation energy", "method": {"name": "r²SCAN", "program": "dft", "known_error": "On alloys and other crystals with few anions or none in our tests, it missed measured formation enthalpies by 0.05 eV per atom and volumes by 1.5% on average. Its competing phases and elements may have used any of our builds. Put on one zero, their energies agreed within 0.13 meV per atom in nine of ten, but about one magnetic run in fifty ended in another state."}, "notes": ["A learned potential took the relaxation's first steps, and DFT finished it. No distortion of lower symmetry was looked for, except any that an order of spins or orbitals brings, so the crystal may be unstable against one.", "The hull is built from a list of measured and predicted phases of these elements, in the same method. Most of those were relaxed by a learned potential and then loosely by DFT, which in a few left the potential's cell as it was.", "In our tests the cohesive energies of 22 transition metals missed by 0.4 eV per atom on average, and a compound carries its elements' errors in proportion.", "The states at the Fermi level are averaged over about 0.1 eV.", "The formation energy is relative to bcc Nb, antiferromagnetic bcc Cr and fcc Al.", "r²SCAN puts the magnetic metals Cr, Fe and Co too low in energy beside many of their compounds, so one that has been made can seem unstable, most of all where that element is among its competing phases. In our tests, the formation energies of CoSb, Co₂P, Zr₂Co, HfCo₂, FeGe, FeSi and Cr₃Si lay about 0.1 to 0.2 eV per atom above measured ones, but those of Pt's alloys with Cr or Fe (CrPt₃, FePt, FePt₃ and Fe₃Pt) lay about as far below."], "structure": {"cell": {"a": 6.805}, "sites": [["Nb", "4a", 0, 0, 0], ["Cr", "16e", 0.624, 0.624, 0.624], ["Al", "4c", 0.25, 0.25, 0.25]], "relaxed_in": "r²SCAN", "before_relaxation": {"source": "a calculated one from the Alexandria database", "space_group": "F-43m", "cell": {"a": 6.851}, "sites": [["Nb", "4a", 0, 0, 0], ["Cr", "16e", 0.6239, 0.6239, 0.6239], ["Al", "4c", 0.25, 0.25, 0.25]]}}, "values": {"formation_energy_eV_per_atom": 0.085, "energy_above_hull_meV_per_atom": 220, "cohesive_energy_eV_per_atom": 3.91, "band_gap_eV": 0.0, "states_at_fermi_level_per_eV_per_atom": 0.42, "unenhanced_sommerfeld_coefficient_mJ_per_K2_per_mol_of_atoms": 0.99, "density_g_per_cm3": 6.91, "volume_Å3_per_atom": 13.13, "magnetic_order": "none", "dimensions_of_bonding": 3, "is_polar": false, "nearest_neighbours_Å": {"Cr–Cr": 2.39, "Cr–Al": 2.82, "Nb–Cr": 2.82}, "neighbours": {"Nb": "12 Cr at 2.82 Å and 4 Al at 2.95 Å", "Cr": "6 Cr (3 at 2.39 and 3 at 2.42 Å), 3 Al at 2.82 Å and 3 Nb at 2.82 Å [icosahedron]", "Al": "12 Cr at 2.82 Å and 4 Nb at 2.95 Å"}, "lowest_mixture_of_other_formulas": [{"formula": "Cr4Al", "space_group": "I4/m", "share_of_atoms": 0.417, "formation_energy_eV_per_atom": -0.113, "structure_is_from": "Alexandria"}, {"formula": "Cr", "share_of_atoms": 0.333}, {"formula": "Nb2Al", "space_group": "P4_2/mnm", "share_of_atoms": 0.25, "formation_energy_eV_per_atom": -0.349, "structure_is_from": "the Materials Project"}], "energy_above_that_mixture_meV_per_atom": 220}, "notes_on_the_results": {"notes": ["Another structure of this formula, one from the Materials Project in space group P-3m1, lies 88 meV per atom above the crystal.", "No lower state came from starting with parallel or opposed spins."]}, "run_times": {"relaxation_and_ground_state": ["The learned potential PET-OMat, first guess at the structure, which DFT may not use (6 atoms): 15 s on 4 vCPUs (AMD EPYC).", "r²SCAN single point, 18 runs: from 5 s (6 atoms, 432 k-points, light settings) to 42 s (12 atoms, 216 k-points, spin-polarised, light settings) on 4 vCPUs (AMD EPYC), summing to 5.8 min.", "r²SCAN relaxation, 2 runs (6 atoms, 8×8×8 k-mesh, 5 steps): 11 to 16 s each on 4 vCPUs (AMD EPYC).", "r²SCAN relaxation, 4 runs (spin-polarised): from 17 s (6 atoms, 432 k-points, 7 steps) to 42 s (12 atoms, 216 k-points, 8 steps) on 16 vCPUs (AMD EPYC), summing to 2.0 min.", "r²SCAN single point with band energies (6 atoms, 8×8×8 k-mesh, bands at 108 k-points): 11 s on 4 vCPUs (AMD EPYC).", "Together these used 58 vCPU-minutes."]}}